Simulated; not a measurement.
{"series": "A free film of polar orthorhombic (Pca2₁) ZrO2 with (011) faces, 8 layers of cations thick, at its crystal's own lattice, with 4 × (H2O taken up) on each face of the cell", "what_changes": "what cancels the polarisation's bound charge", "about": "These values are gathered from the members' own records, and the series may have further members that aren't given here. A pair of members is compared in the methods that have both. The methods disagree on it if two put it in opposite orders, each by more than any stated margin, and it's otherwise too close to tell if one is within that margin. Signs are counted likewise. A percentage is null where the mean size is within the margin. Agreement between methods doesn't show that they're right.", "quantities": [{"quantity": "the film's energy over the compound's usual crystal, against free H2O at 0 K, in meV per cation", "methods_and_checks": [{"for": ["nothing"], "about": "Single points, in VASP unless another code is named, on r²SCAN+rVV10 structures that the learned potential PET-MAD searched, at 0 K with static nuclei. One-shot HSE06 is HSE06's energy and levels on r²SCAN+rVV10's orbitals, without self-consistency. r²SCAN+rVV10's adsorption energies of water, with no vibrations, against 10 heats measured on oxides' powders: 39% off on average (our mark is 25%), and 10 are too large in size; the changes between them are 59% off (mark 50%), and 26 of 33 go the right way. This missed our marks. r²SCAN+rVV10's adsorption energies of water and ammonia, with no vibrations, against 6 from thermal desorption off single faces of TiO2 and MgO: 24% off on average (our mark is 25%), and 5 are too large in size; the changes between them are 40% off (mark 50%), and 6 of 6 go the right way. This met our marks. r²SCAN+rVV10's surface energies with water, against 7 measured on powders: 62% off on average (our mark is 25%), and 0 are too large in size; the changes between them are 92% off (mark 50%), and 13 of 17 go the right way. This missed our marks. A search with twice the effort, from another seed, found a lower form, by over 0.02 J/m², in 3 of 34 films with an ending or moved ions that keep their phase. The largest gain was 0.09 J/m², or 8% of their mean surface energy. The records give the forms so found, but a film with no such start may have missed as much."}, {"for": ["1 × (H⁺ taken off on the polarisation's positive face and H⁺ added on its negative one)"], "about": "Single points, in VASP unless another code is named, on r²SCAN+rVV10 structures that the learned potential PET-MAD searched, at 0 K with static nuclei. One-shot HSE06 is HSE06's energy and levels on r²SCAN+rVV10's orbitals, without self-consistency. It hasn't been checked against measurements. A search with twice the effort, from another seed, found a lower form, by over 0.02 J/m², in 3 of 34 films with an ending or moved ions that keep their phase. The largest gain was 0.09 J/m², or 8% of their mean surface energy. The records give the forms so found, but a film with no such start may have missed as much."}], "members": [{"member": "nothing", "note": "Its faces have over 11 μC/cm² of uncancelled charge. The bare film that its change counts from is only metastable, 0.37 J/m² over one that has left the phase, in r²SCAN+rVV10. Some of its molecules are on no cation, and its levels depend on how those are turned, so they aren't compared.", "r²SCAN+rVV10": -60.9, "r²SCAN": -50.1, "PBEsol": -75.4, "LDA": -206.4, "one-shot HSE06": 0.3}, {"member": "1 × (H⁺ taken off on the polarisation's positive face and H⁺ added on its negative one)", "note": "The bare film that its change counts from is only metastable, 0.37 J/m² over one that has left the phase, in r²SCAN+rVV10. Some of its molecules are on no cation, and its levels depend on how those are turned, so they aren't compared.", "r²SCAN+rVV10": -98.7, "r²SCAN": -81.2, "PBEsol": -108.7, "LDA": -248.3, "one-shot HSE06": -16.6}], "agreement": {"margin": 3.0, "all methods": {"on_each_member's_sign": {"agree": 1, "disagree": 0, "too_close_to_tell": 1}, "on_each_pair's_order": {"agree": 1, "disagree": 0}}, "r²SCAN against r²SCAN+rVV10": {"on_each_member's_sign": {"agree": 2, "disagree": 0}, "on_each_pair's_order": {"agree": 1, "disagree": 0}, "mean_difference": 14.1, "mean_absolute_difference_as_percent_of_the_mean_size": 17.7, "mean_absolute_difference_in_changes_between_members_as_percent_of_their_mean_size": 17.7}, "PBEsol against r²SCAN+rVV10": {"on_each_member's_sign": {"agree": 2, "disagree": 0}, "on_each_pair's_order": {"agree": 1, "disagree": 0}, "mean_difference": -12.3, "mean_absolute_difference_as_percent_of_the_mean_size": 15.4, "mean_absolute_difference_in_changes_between_members_as_percent_of_their_mean_size": 11.9}, "LDA against r²SCAN+rVV10": {"on_each_member's_sign": {"agree": 2, "disagree": 0}, "on_each_pair's_order": {"agree": 1, "disagree": 0}, "mean_difference": -148.0, "mean_absolute_difference_as_percent_of_the_mean_size": 184.9, "mean_absolute_difference_in_changes_between_members_as_percent_of_their_mean_size": 10.8}, "one-shot HSE06 against r²SCAN+rVV10": {"on_each_member's_sign": {"agree": 1, "disagree": 0, "too_close_to_tell": 1}, "on_each_pair's_order": {"agree": 1, "disagree": 0}, "mean_difference": 71.6, "mean_absolute_difference_as_percent_of_the_mean_size": 89.8, "mean_absolute_difference_in_changes_between_members_as_percent_of_their_mean_size": 55.3}}}, {"quantity": "the polar shift in the film's middle, as a percentage of the crystal's", "methods_and_checks": ["Single points, in VASP unless another code is named, on r²SCAN+rVV10 structures that the learned potential PET-MAD searched, at 0 K with static nuclei. One-shot HSE06 is HSE06's energy and levels on r²SCAN+rVV10's orbitals, without self-consistency. It hasn't been checked against measurements. A search with twice the effort, from another seed, found a lower form, by over 0.02 J/m², in 3 of 34 films with an ending or moved ions that keep their phase. The largest gain was 0.09 J/m², or 8% of their mean surface energy. The records give the forms so found, but a film with no such start may have missed as much. With hydrogen on the faces, the levels depend on which of several nearly tied arrangements is lowest. In 33 of our first 94 watered films with several forms, those within 0.1 eV of each other differed by over 0.5 eV in the vacuum's step, and by up to 1.9 eV, or 30% of an ionisation energy."], "members": [{"member": "nothing", "note": "Its faces have over 11 μC/cm² of uncancelled charge. The bare film that its change counts from is only metastable, 0.37 J/m² over one that has left the phase, in r²SCAN+rVV10. Some of its molecules are on no cation, and its levels depend on how those are turned, so they aren't compared.", "r²SCAN+rVV10": 63.0}, {"member": "1 × (H⁺ taken off on the polarisation's positive face and H⁺ added on its negative one)", "note": "The bare film that its change counts from is only metastable, 0.37 J/m² over one that has left the phase, in r²SCAN+rVV10. Some of its molecules are on no cation, and its levels depend on how those are turned, so they aren't compared.", "r²SCAN+rVV10": 105.0}]}]}